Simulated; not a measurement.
{"formula": "Am2Pd2Zn", "space_group": "Immm", "property": "relaxed structure and formation energy", "method": {"name": "r²SCAN", "program": "dft", "known_error": "On compounds of Pa to Cm in our tests, with or without rVV10, it missed over 50 measured formation enthalpies by 0.07 to 0.08 eV per atom and 147 volumes by 2.2% on average."}, "notes": ["DFT took every step of the relaxation. No distortion of lower symmetry was looked for, except any that an order of spins or orbitals brings, so the crystal may be unstable against one.", "The values with spin–orbit coupling rest on a further run, with no atom moved and the spins started along c. All the others leave it out. With Pa to Cm we haven't tested the coupling's effect on the formation energy against measurement, and it can differ much between functionals and between programs.", "The hull is built from a list of measured and predicted phases of these elements, in the same method. Most of those were relaxed by a learned potential and then loosely by DFT, which in a few left the potential's cell as it was.", "In our tests the cohesive energies of 22 transition metals missed by 0.4 eV per atom on average, and a compound carries its elements' errors in proportion.", "In our tests the cohesive energies of Th to Cm missed by up to 1 eV per atom.", "The density takes Am's mass number as 243.", "The states at the Fermi level are averaged over about 0.1 eV.", "Rough estimates, from structures that learned potentials relaxed, put some other structures of this formula higher, and DFT didn't calculate them.", "Nearly all the compounds of Am from which the hull is built are copies of like elements' compounds, so a missing competing phase is likelier than usual.", "A partly filled 5f shell has several states in r²SCAN, and a calculation can end in one that is up to 0.1 eV per atom above the lowest, with another gap and another ranking of the magnetic orders. In our tests, r²SCAN's volumes for metals with moments on americium ran from 4 to 15% too large. In our tests against measurement, r²SCAN bound trivalent americium too weakly, by about 0.8 eV for each Am atom, and tetravalent by 0.4. So it can make americium divalent where it really isn't.", "The moments on americium are the spins alone, without the orbital moment. In trivalent americium, the usual kind, the orbital moment cancels the spin, so americium may really have no moment.", "Americium has no stable isotope, so this crystal is radioactive.", "DFT can miss strong correlation in the 5f bands of americium, so the real states at the Fermi level may be quite different.", "r²SCAN can give a metal moments that are too large, or that the real one lacks, and can choose the wrong order."], "caution": "Some of these results are doubtful; see the notes after them.", "structure": {"cell": {"a": 4.322, "b": 5.648, "c": 8.966}, "sites": [["Am", "4i", 0, 0, 0.3008], ["Pd", "4g", 0, 0.2561, 0], ["Zn", "2b", 0, 0.5, 0.5]], "relaxed_in": "r²SCAN", "before_relaxation": {"source": "a guess, made by putting other elements into another crystal's structure, with its cell estimated from like compounds, by learned potentials and a fit to DFT's volumes", "space_group": "Immm", "cell": {"a": 4.31, "b": 5.7, "c": 8.895}, "sites": [["Am", "4i", 0, 0, 0.3028], ["Pd", "4g", 0, 0.2535, 0], ["Zn", "2b", 0, 0.5, 0.5]]}}, "values": {"formation_energy_eV_per_atom": -0.643, "energy_above_hull_meV_per_atom": 0, "cohesive_energy_eV_per_atom": 3.49, "band_gap_eV": 0.0, "states_at_fermi_level_per_eV_per_atom": 0.62, "unenhanced_sommerfeld_coefficient_mJ_per_K2_per_mol_of_atoms": 1.47, "density_g_per_cm3": 11.6, "volume_Å3_per_atom": 21.89, "magnetic_order": "ferromagnetic", "kind_of_order_is_decided_in_this_method": true, "net_moment_μB_per_formula_unit": 14.41, "formation_energy_with_spin_orbit_eV_per_atom": -0.651, "band_gap_with_spin_orbit_eV": 0.0, "states_at_fermi_level_with_spin_orbit_per_eV_per_atom": 1.08, "dimensions_of_bonding": 3, "is_polar": false, "nearest_neighbours_Å": {"Pd–Zn": 2.6, "Am–Pd": 3.06}, "neighbours": {"Am": "6 Pd (2 at 3.06 and 4 at 3.12 Å), 4 Zn (2 at 3.34 and 2 at 3.46 Å) and 5 Am (1 at 3.57 and 4 at 3.67 Å)", "Pd": "2 Zn at 2.60 Å, 2 Pd at 2.76 and 2.89 Å and 6 Am (2 at 3.06 and 4 at 3.12 Å)", "Zn": "4 Pd at 2.60 Å and 8 Am (4 at 3.34 and 4 at 3.46 Å) [icosahedron]"}, "lowest_mixture_of_other_formulas": [{"formula": "AmPdZn", "space_group": "Pnma", "share_of_atoms": 0.5, "formation_energy_eV_per_atom": -0.612, "structure_is_by_analogy": true}, {"formula": "Am5Pd4", "space_group": "Pnma", "share_of_atoms": 0.3, "formation_energy_eV_per_atom": -0.618, "structure_is_by_analogy": true}, {"formula": "Am2Pd3Zn", "space_group": "P6_3/mmc", "share_of_atoms": 0.2, "formation_energy_eV_per_atom": -0.713, "structure_is_by_analogy": true}], "energy_above_that_mixture_meV_per_atom": -9}, "notes_on_the_results": {"notes": ["The formation energy is relative to distorted double hcp Am (antiferromagnetic in r²SCAN, unlike the real metal), fcc Pd (ferromagnetic in r²SCAN, unlike the real metal; the moments lower that metal by about 10 meV per Pd atom) and hcp Zn.", "The relaxed crystal is itself among the listed phases, one built by analogy with a form of Eu₂Pd₂Zn.", "Spin–orbit coupling's change in the states at the Fermi level is so large that it may come from a sharp peak in the density of states, and is then unreliable."]}, "run_times": {"relaxation_and_ground_state": ["r²SCAN single point, 7 runs (5 atoms, spin-polarised): from 10 s (96 k-points) to 48 s (864 k-points) on 4 vCPUs (AMD EPYC), summing to 3.4 min.", "r²SCAN single point, 11 runs (spin-polarised): from 9 s (10 atoms, 240 k-points, light settings) to 4.4 min (10 atoms, 384 k-points) on 16 vCPUs, summing to 11 min.", "r²SCAN relaxation, 4 runs (spin-polarised): from 86 s (5 atoms, 432 k-points, 6 steps) to 9.2 min (20 atoms, 120 k-points, 5 steps) on 16 vCPUs (Intel Xeon), summing to 20 min.", "r²SCAN single point with band energies (5 atoms, 864 k-points, bands at 322 k-points, spin-polarised): 51 s on 16 vCPUs (Intel Xeon).", "r²SCAN single point with density of states (5 atoms, 245 k-points, 1,960-point k-mesh for the density of states, spin-polarised): 21 s on 16 vCPUs (Intel Xeon).", "r²SCAN+SOC single point with density of states (5 atoms, 245 k-points, 1,960-point k-mesh for the density of states): 2.1 min on 16 vCPUs (Intel Xeon).", "Together these used 9.1 vCPU-hours."]}}